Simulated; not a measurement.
{"formula": "Gd2B4O9", "space_group": "P-1", "property": "shifts of the vibrations at Γ with pressure", "method": {"name": "harmonic modes at Γ, from force constants by displacements in r²SCAN, in cells with 2% less and more volume, with the shape and atoms relaxed, in the same magnetic order", "program": "The DFT code, with our own scripts for the modes and their slopes", "known_error": "We haven't tested a magnet's slopes against measurement, but in 14 insulators without moments, half of 62 measured slopes, all under 10 cm⁻¹ per GPa, were met within 0.4."}, "notes": ["A Grüneisen parameter is −d ln ν/d ln V, and a slope is that times the frequency over the bulk modulus, both at zero pressure and 0 K.", "In our tests, two codes' Grüneisen parameters differed by up to 0.15 for lines above 170 cm⁻¹, and mostly by up to 0.4 for those from 90 to 150, and none under 90 was compared. For a line near 90 cm⁻¹ that pressure softens fast, they were −5.9 and −4.4.", "Polar modes are taken at their transverse frequencies.", "The cell's angles change too, so the axes' changes needn't add up to the volume's.", "The remaining notes are on the crystal's structure and ground state.", "The measured crystal that matches it was made under high pressure, and may be only metastable at normal pressure.", "The gap in r²SCAN is typically 20 to 30% too narrow, by our tests.", "r²SCAN can choose the wrong magnetic order, or give one to a crystal that really has none."], "caution": "The crystal's structure or ground state is in some doubt; see the notes after the results.", "values": {"highest_mode_slope_cm-1_per_GPa": 3.7, "highest_mode_gruneisen_parameter": 0.41, "least_gruneisen_parameter_of_modes_from_50_cm-1": 0.09, "modes": [{"frequency_cm-1": 100, "symmetry": "Ag", "allowed_in": "Raman", "gruneisen_parameter": 3.4, "slope_cm-1_per_GPa": 2.2, "kinetic_energy_and_motion": "Gd 97%"}, {"frequency_cm-1": 108, "symmetry": "Ag", "allowed_in": "Raman", "gruneisen_parameter": 2.8, "slope_cm-1_per_GPa": 2.0, "kinetic_energy_and_motion": "Gd 95%"}, {"frequency_cm-1": 117, "symmetry": "Ag", "allowed_in": "Raman", "gruneisen_parameter": 2.2, "slope_cm-1_per_GPa": 1.7, "kinetic_energy_and_motion": "Gd 97%"}, {"frequency_cm-1": 121, "symmetry": "Au", "allowed_in": "infrared", "gruneisen_parameter": 2.7, "slope_cm-1_per_GPa": 2.1, "kinetic_energy_and_motion": "Gd 77%, O 19%"}, {"frequency_cm-1": 126, "symmetry": "Ag", "allowed_in": "Raman", "gruneisen_parameter": 1.9, "slope_cm-1_per_GPa": 1.6, "kinetic_energy_and_motion": "Gd 94%"}, {"frequency_cm-1": 127, "symmetry": "Au", "allowed_in": "infrared", "gruneisen_parameter": 2.6, "slope_cm-1_per_GPa": 2.1, "kinetic_energy_and_motion": "Gd 94%"}, {"frequency_cm-1": 132, "symmetry": "Au", "allowed_in": "infrared", "gruneisen_parameter": 1.8, "slope_cm-1_per_GPa": 1.6, "kinetic_energy_and_motion": "Gd 86%"}, {"frequency_cm-1": 145, "symmetry": "Ag", "allowed_in": "Raman", "gruneisen_parameter": 2.3, "slope_cm-1_per_GPa": 2.1, "kinetic_energy_and_motion": "Gd 82%, O 15%"}, {"frequency_cm-1": 162, "symmetry": "Au", "allowed_in": "infrared", "gruneisen_parameter": 2.2, "slope_cm-1_per_GPa": 2.3, "kinetic_energy_and_motion": "Gd 53%, O 37%"}, {"frequency_cm-1": 162, "symmetry": "Ag", "allowed_in": "Raman", "gruneisen_parameter": 1.1, "slope_cm-1_per_GPa": 1.2, "kinetic_energy_and_motion": "Gd 90%"}, {"frequency_cm-1": 169, "symmetry": "Ag", "allowed_in": "Raman", "gruneisen_parameter": 1.3, "slope_cm-1_per_GPa": 1.4, "kinetic_energy_and_motion": "O 78%"}, {"frequency_cm-1": 175, "symmetry": "Au", "allowed_in": "infrared", "gruneisen_parameter": 2.37, "slope_cm-1_per_GPa": 2.7, "kinetic_energy_and_motion": "O 48%, Gd 39%"}, {"frequency_cm-1": 192, "symmetry": "Au", "allowed_in": "infrared", "gruneisen_parameter": 2.23, "slope_cm-1_per_GPa": 2.8, "kinetic_energy_and_motion": "O 63%, Gd 23%"}, {"frequency_cm-1": 204, "symmetry": "Ag", "allowed_in": "Raman", "gruneisen_parameter": 2.25, "slope_cm-1_per_GPa": 3.0, "kinetic_energy_and_motion": "O 77%, B 19%"}, {"frequency_cm-1": 210, "symmetry": "Au", "allowed_in": "infrared", "gruneisen_parameter": 2.25, "slope_cm-1_per_GPa": 3.1, "kinetic_energy_and_motion": "O 89%"}, {"frequency_cm-1": 233, "symmetry": "Ag", "allowed_in": "Raman", "gruneisen_parameter": 2.41, "slope_cm-1_per_GPa": 3.6, "kinetic_energy_and_motion": "O 83%"}, {"frequency_cm-1": 236, "symmetry": "Au", "allowed_in": "infrared", "gruneisen_parameter": 2.21, "slope_cm-1_per_GPa": 3.4, "kinetic_energy_and_motion": "O 75%, Gd 15%"}, {"frequency_cm-1": 246, "symmetry": "Ag", "allowed_in": "Raman", "gruneisen_parameter": 2.03, "slope_cm-1_per_GPa": 3.2, "kinetic_energy_and_motion": "O 82%"}, {"frequency_cm-1": 250, "symmetry": "Ag", "allowed_in": "Raman", "gruneisen_parameter": 1.42, "slope_cm-1_per_GPa": 2.3, "kinetic_energy_and_motion": "O 82%, B 16%"}, {"frequency_cm-1": 260, "symmetry": "Au", "allowed_in": "infrared", "gruneisen_parameter": 1.45, "slope_cm-1_per_GPa": 2.5, "kinetic_energy_and_motion": "O 86%"}, {"frequency_cm-1": 279, "symmetry": "Au", "allowed_in": "infrared", "gruneisen_parameter": 1.41, "slope_cm-1_per_GPa": 2.5, "kinetic_energy_and_motion": "O 83%"}, {"frequency_cm-1": 281, "symmetry": "Ag", "allowed_in": "Raman", "gruneisen_parameter": 1.74, "slope_cm-1_per_GPa": 3.2, "kinetic_energy_and_motion": "O 89%"}, {"frequency_cm-1": 307, "symmetry": "Ag", "allowed_in": "Raman", "gruneisen_parameter": 0.85, "slope_cm-1_per_GPa": 1.7, "kinetic_energy_and_motion": "O 86%"}, {"frequency_cm-1": 308, "symmetry": "Au", "allowed_in": "infrared", "gruneisen_parameter": 1.77, "slope_cm-1_per_GPa": 3.5, "kinetic_energy_and_motion": "O 90%"}, {"frequency_cm-1": 325, "symmetry": "Au", "allowed_in": "infrared", "gruneisen_parameter": 1.3, "slope_cm-1_per_GPa": 2.7, "kinetic_energy_and_motion": "O 97%"}, {"frequency_cm-1": 329, "symmetry": "Ag", "allowed_in": "Raman", "gruneisen_parameter": 1.46, "slope_cm-1_per_GPa": 3.1, "kinetic_energy_and_motion": "O 94%"}, {"frequency_cm-1": 330, "symmetry": "Ag", "allowed_in": "Raman", "gruneisen_parameter": 1.2, "slope_cm-1_per_GPa": 2.6, "kinetic_energy_and_motion": "O 87%"}, {"frequency_cm-1": 359, "symmetry": "Ag", "allowed_in": "Raman", "gruneisen_parameter": 1.15, "slope_cm-1_per_GPa": 2.7, "kinetic_energy_and_motion": "O 82%, B 16%"}, {"frequency_cm-1": 375, "symmetry": "Au", "allowed_in": "infrared", "gruneisen_parameter": 0.78, "slope_cm-1_per_GPa": 1.9, "kinetic_energy_and_motion": "O 93%"}, {"frequency_cm-1": 379, "symmetry": "Au", "allowed_in": "infrared", "gruneisen_parameter": 1.11, "slope_cm-1_per_GPa": 2.7, "kinetic_energy_and_motion": "O 90%"}, {"frequency_cm-1": 383, "symmetry": "Ag", "allowed_in": "Raman", "gruneisen_parameter": 1.02, "slope_cm-1_per_GPa": 2.5, "kinetic_energy_and_motion": "O 88%"}, {"frequency_cm-1": 408, "symmetry": "Ag", "allowed_in": "Raman", "gruneisen_parameter": 0.64, "slope_cm-1_per_GPa": 1.7, "kinetic_energy_and_motion": "O 93%"}, {"frequency_cm-1": 418, "symmetry": "Au", "allowed_in": "infrared", "gruneisen_parameter": 0.66, "slope_cm-1_per_GPa": 1.8, "kinetic_energy_and_motion": "O 93%"}, {"frequency_cm-1": 424, "symmetry": "Ag", "allowed_in": "Raman", "gruneisen_parameter": 0.96, "slope_cm-1_per_GPa": 2.6, "kinetic_energy_and_motion": "O 88%"}, {"frequency_cm-1": 432, "symmetry": "Au", "allowed_in": "infrared", "gruneisen_parameter": 0.63, "slope_cm-1_per_GPa": 1.8, "kinetic_energy_and_motion": "O 92%"}, {"frequency_cm-1": 444, "symmetry": "Ag", "allowed_in": "Raman", "gruneisen_parameter": 0.99, "slope_cm-1_per_GPa": 2.9, "kinetic_energy_and_motion": "O 88%"}, {"frequency_cm-1": 460, "symmetry": "Au", "allowed_in": "infrared", "gruneisen_parameter": 0.87, "slope_cm-1_per_GPa": 2.6, "kinetic_energy_and_motion": "O 88%"}, {"frequency_cm-1": 486, "symmetry": "Au", "allowed_in": "infrared", "gruneisen_parameter": 0.86, "slope_cm-1_per_GPa": 2.7, "kinetic_energy_and_motion": "O 92%"}, {"frequency_cm-1": 503, "symmetry": "Ag", "allowed_in": "Raman", "gruneisen_parameter": 0.64, "slope_cm-1_per_GPa": 2.1, "kinetic_energy_and_motion": "O 87%"}, {"frequency_cm-1": 517, "symmetry": "Ag", "allowed_in": "Raman", "gruneisen_parameter": 0.82, "slope_cm-1_per_GPa": 2.8, "kinetic_energy_and_motion": "O 88%"}, {"frequency_cm-1": 521, "symmetry": "Ag", "allowed_in": "Raman", "gruneisen_parameter": 0.39, "slope_cm-1_per_GPa": 1.3, "kinetic_energy_and_motion": "O 85%"}, {"frequency_cm-1": 543, "symmetry": "Au", "allowed_in": "infrared", "gruneisen_parameter": 0.74, "slope_cm-1_per_GPa": 2.6, "kinetic_energy_and_motion": "O 90%"}, {"frequency_cm-1": 545, "symmetry": "Au", "allowed_in": "infrared", "gruneisen_parameter": 0.55, "slope_cm-1_per_GPa": 2.0, "kinetic_energy_and_motion": "O 89%"}, {"frequency_cm-1": 567, "symmetry": "Ag", "allowed_in": "Raman", "gruneisen_parameter": 0.38, "slope_cm-1_per_GPa": 1.4, "kinetic_energy_and_motion": "O 85%"}, {"frequency_cm-1": 581, "symmetry": "Au", "allowed_in": "infrared", "gruneisen_parameter": 0.54, "slope_cm-1_per_GPa": 2.0, "kinetic_energy_and_motion": "O 87%"}, {"frequency_cm-1": 589, "symmetry": "Au", "allowed_in": "infrared", "gruneisen_parameter": 0.48, "slope_cm-1_per_GPa": 1.8, "kinetic_energy_and_motion": "O 87%"}, {"frequency_cm-1": 600, "symmetry": "Ag", "allowed_in": "Raman", "gruneisen_parameter": 0.69, "slope_cm-1_per_GPa": 2.7, "kinetic_energy_and_motion": "O 90%"}, {"frequency_cm-1": 601, "symmetry": "Au", "allowed_in": "infrared", "gruneisen_parameter": 0.4, "slope_cm-1_per_GPa": 1.6, "kinetic_energy_and_motion": "O 86%"}, {"frequency_cm-1": 617, "symmetry": "Ag", "allowed_in": "Raman", "gruneisen_parameter": 0.29, "slope_cm-1_per_GPa": 1.1, "kinetic_energy_and_motion": "O 70%, B 29%"}, {"frequency_cm-1": 625, "symmetry": "Ag", "allowed_in": "Raman", "gruneisen_parameter": 0.73, "slope_cm-1_per_GPa": 2.9, "kinetic_energy_and_motion": "O 90%"}, {"frequency_cm-1": 631, "symmetry": "Ag", "allowed_in": "Raman", "gruneisen_parameter": 0.36, "slope_cm-1_per_GPa": 1.5, "kinetic_energy_and_motion": "O 74%, B 25%"}, {"frequency_cm-1": 644, "symmetry": "Au", "allowed_in": "infrared", "gruneisen_parameter": 0.29, "slope_cm-1_per_GPa": 1.2, "kinetic_energy_and_motion": "O 70%, B 30%"}, {"frequency_cm-1": 660, "symmetry": "Au", "allowed_in": "infrared", "gruneisen_parameter": 0.21, "slope_cm-1_per_GPa": 0.9, "kinetic_energy_and_motion": "O 54%, B 46%"}, {"frequency_cm-1": 688, "symmetry": "Au", "allowed_in": "infrared", "gruneisen_parameter": 0.09, "slope_cm-1_per_GPa": 0.4, "kinetic_energy_and_motion": "O 54%, B 46%"}, {"frequency_cm-1": 694, "symmetry": "Ag", "allowed_in": "Raman", "gruneisen_parameter": 0.17, "slope_cm-1_per_GPa": 0.8, "kinetic_energy_and_motion": "B 53%, O 47%"}, {"frequency_cm-1": 700, "symmetry": "Au", "allowed_in": "infrared", "gruneisen_parameter": 0.54, "slope_cm-1_per_GPa": 2.5, "kinetic_energy_and_motion": "O 76%, B 24%"}, {"frequency_cm-1": 721, "symmetry": "Ag", "allowed_in": "Raman", "gruneisen_parameter": 0.47, "slope_cm-1_per_GPa": 2.2, "kinetic_energy_and_motion": "O 69%, B 31%"}, {"frequency_cm-1": 723, "symmetry": "Ag", "allowed_in": "Raman", "gruneisen_parameter": 0.37, "slope_cm-1_per_GPa": 1.8, "kinetic_energy_and_motion": "O 63%, B 36%"}, {"frequency_cm-1": 729, "symmetry": "Au", "allowed_in": "infrared", "gruneisen_parameter": 0.43, "slope_cm-1_per_GPa": 2.0, "kinetic_energy_and_motion": "O 71%, B 29%"}, {"frequency_cm-1": 743, "symmetry": "Au", "allowed_in": "infrared", "gruneisen_parameter": 0.42, "slope_cm-1_per_GPa": 2.0, "kinetic_energy_and_motion": "O 56%, B 43%"}, {"frequency_cm-1": 794, "symmetry": "Au", "allowed_in": "infrared", "gruneisen_parameter": 0.61, "slope_cm-1_per_GPa": 3.1, "kinetic_energy_and_motion": "O 59%, B 41%; stretches B–O"}, {"frequency_cm-1": 811, "symmetry": "Ag", "allowed_in": "Raman", "gruneisen_parameter": 0.53, "slope_cm-1_per_GPa": 2.8, "kinetic_energy_and_motion": "O 74%, B 25%; stretches B–O"}, {"frequency_cm-1": 815, "symmetry": "Ag", "allowed_in": "Raman", "gruneisen_parameter": 0.56, "slope_cm-1_per_GPa": 3.0, "kinetic_energy_and_motion": "O 53%, B 47%; stretches B–O"}, {"frequency_cm-1": 833, "symmetry": "Ag", "allowed_in": "Raman", "gruneisen_parameter": 0.62, "slope_cm-1_per_GPa": 3.4, "kinetic_energy_and_motion": "O 52%, B 48%; stretches B–O"}, {"frequency_cm-1": 839, "symmetry": "Au", "allowed_in": "infrared", "gruneisen_parameter": 0.58, "slope_cm-1_per_GPa": 3.1, "kinetic_energy_and_motion": "B 52%, O 48%; stretches B–O"}, {"frequency_cm-1": 856, "symmetry": "Au", "allowed_in": "infrared", "gruneisen_parameter": 0.54, "slope_cm-1_per_GPa": 3.0, "kinetic_energy_and_motion": "O 60%, B 40%; stretches B–O"}, {"frequency_cm-1": 893, "symmetry": "Ag", "allowed_in": "Raman", "gruneisen_parameter": 0.51, "slope_cm-1_per_GPa": 3.0, "kinetic_energy_and_motion": "O 58%, B 42%; stretches B–O"}, {"frequency_cm-1": 911, "symmetry": "Ag", "allowed_in": "Raman", "gruneisen_parameter": 0.8, "slope_cm-1_per_GPa": 4.8, "kinetic_energy_and_motion": "O 57%, B 43%; stretches B–O"}, {"frequency_cm-1": 914, "symmetry": "Au", "allowed_in": "infrared", "gruneisen_parameter": 0.77, "slope_cm-1_per_GPa": 4.6, "kinetic_energy_and_motion": "B 55%, O 45%; stretches B–O"}, {"frequency_cm-1": 936, "symmetry": "Au", "allowed_in": "infrared", "gruneisen_parameter": 0.73, "slope_cm-1_per_GPa": 4.5, "kinetic_energy_and_motion": "B 73%, O 26%; stretches B–O"}, {"frequency_cm-1": 948, "symmetry": "Ag", "allowed_in": "Raman", "gruneisen_parameter": 0.64, "slope_cm-1_per_GPa": 3.9, "kinetic_energy_and_motion": "B 65%, O 35%; stretches B–O"}, {"frequency_cm-1": 967, "symmetry": "Au", "allowed_in": "infrared", "gruneisen_parameter": 0.67, "slope_cm-1_per_GPa": 4.2, "kinetic_energy_and_motion": "O 52%, B 48%; stretches B–O"}, {"frequency_cm-1": 971, "symmetry": "Ag", "allowed_in": "Raman", "gruneisen_parameter": 0.66, "slope_cm-1_per_GPa": 4.2, "kinetic_energy_and_motion": "B 57%, O 42%; stretches B–O"}, {"frequency_cm-1": 995, "symmetry": "Ag", "allowed_in": "Raman", "gruneisen_parameter": 0.63, "slope_cm-1_per_GPa": 4.0, "kinetic_energy_and_motion": "B 61%, O 39%; stretches B–O"}, {"frequency_cm-1": 1006, "symmetry": "Au", "allowed_in": "infrared", "gruneisen_parameter": 0.41, "slope_cm-1_per_GPa": 2.7, "kinetic_energy_and_motion": "B 69%, O 31%; stretches B–O"}, {"frequency_cm-1": 1039, "symmetry": "Au", "allowed_in": "infrared", "gruneisen_parameter": 0.5, "slope_cm-1_per_GPa": 3.4, "kinetic_energy_and_motion": "O 67%, B 33%; stretches B–O"}, {"frequency_cm-1": 1058, "symmetry": "Ag", "allowed_in": "Raman", "gruneisen_parameter": 0.45, "slope_cm-1_per_GPa": 3.1, "kinetic_energy_and_motion": "B 69%, O 31%; stretches B–O"}, {"frequency_cm-1": 1076, "symmetry": "Au", "allowed_in": "infrared", "gruneisen_parameter": 0.62, "slope_cm-1_per_GPa": 4.3, "kinetic_energy_and_motion": "B 68%, O 32%; stretches B–O"}, {"frequency_cm-1": 1079, "symmetry": "Ag", "allowed_in": "Raman", "gruneisen_parameter": 0.56, "slope_cm-1_per_GPa": 3.9, "kinetic_energy_and_motion": "O 51%, B 49%; stretches B–O"}, {"frequency_cm-1": 1101, "symmetry": "Ag", "allowed_in": "Raman", "gruneisen_parameter": 0.55, "slope_cm-1_per_GPa": 4.0, "kinetic_energy_and_motion": "B 61%, O 39%; stretches B–O"}, {"frequency_cm-1": 1123, "symmetry": "Au", "allowed_in": "infrared", "gruneisen_parameter": 0.61, "slope_cm-1_per_GPa": 4.4, "kinetic_energy_and_motion": "B 59%, O 41%; stretches B–O"}, {"frequency_cm-1": 1155, "symmetry": "Ag", "allowed_in": "Raman", "gruneisen_parameter": 0.61, "slope_cm-1_per_GPa": 4.6, "kinetic_energy_and_motion": "B 77%, O 23%; stretches B–O"}, {"frequency_cm-1": 1168, "symmetry": "Au", "allowed_in": "infrared", "gruneisen_parameter": 0.65, "slope_cm-1_per_GPa": 5.0, "kinetic_energy_and_motion": "B 79%, O 21%; stretches B–O"}, {"frequency_cm-1": 1260, "symmetry": "Au", "allowed_in": "infrared", "gruneisen_parameter": 0.56, "slope_cm-1_per_GPa": 4.6, "kinetic_energy_and_motion": "B 66%, O 34%; stretches B–O"}, {"frequency_cm-1": 1266, "symmetry": "Ag", "allowed_in": "Raman", "gruneisen_parameter": 0.55, "slope_cm-1_per_GPa": 4.5, "kinetic_energy_and_motion": "B 65%, O 34%; stretches B–O"}, {"frequency_cm-1": 1362, "symmetry": "Au", "allowed_in": "infrared", "gruneisen_parameter": 0.34, "slope_cm-1_per_GPa": 3.0, "kinetic_energy_and_motion": "B 72%, O 28%; stretches B–O"}, {"frequency_cm-1": 1372, "symmetry": "Ag", "allowed_in": "Raman", "gruneisen_parameter": 0.41, "slope_cm-1_per_GPa": 3.7, "kinetic_energy_and_motion": "B 73%, O 27%; stretches B–O"}], "bulk_modulus_GPa": 154, "percent_change_of_axes_for_1_percent_of_volume": {"a": 0.34, "b": 0.39, "c": 0.19}}, "structure": {"cell": {"a": 6.2, "b": 6.482, "c": 7.522, "alpha": 102.28, "beta": 97.06, "gamma": 102.55}, "sites": [["Gd", "2i", 0.0475, 0.0917, 0.2847], ["Gd", "2i", 0.3868, 0.6774, 0.3586], ["B", "2i", 0.1264, 0.3566, 0.6527], ["B", "2i", 0.1617, 0.6786, 0.9256], ["B", "2i", 0.2296, 0.3345, 0.981], ["B", "2i", 0.4949, 0.1487, 0.188], ["O", "2i", 0.0051, 0.7855, 0.0177], ["O", "2i", 0.0412, 0.5359, 0.7485], ["O", "2i", 0.0768, 0.8159, 0.4425], ["O", "2i", 0.2615, 0.2642, 0.7908], ["O", "2i", 0.2728, 0.5691, 0.0388], ["O", "2i", 0.2787, 0.4062, 0.5255], ["O", "2i", 0.3135, 0.864, 0.8805], ["O", "2i", 0.3604, 0.2818, 0.1401], ["O", "2i", 0.4337, 0.0482, 0.3226]], "relaxed_in": "r²SCAN", "starting_structure": "a measured one from the Crystallography Open Database"}, "ground_state": {"method": "r²SCAN", "program": "dft", "energy_above_hull_meV_per_atom": 0, "magnetic_order": "antiferromagnetic", "kind_of_order_is_decided_in_this_method": false}, "notes_on_the_results": {"notes": ["A separate calculation of its harmonic spectrum, by frozen waves, found no imaginary mode at its own wavevectors.", "The remaining notes are on the crystal's structure and ground state.", "The magnetic order is undecided, since the lowest states are too close to rank with confidence.", "The gap depends on the order: in r²SCAN and on the same k-points, another state, with a net moment of 7.0 μB per formula unit, has a gap that is 0.05 eV narrower."]}, "run_times": {"this_property": ["r²SCAN relaxation in a fixed cell, 9 runs (30 atoms, 144 k-points, spin-polarised): from 2.0 min (5 steps) to 3.4 min (6 steps) on 16 vCPUs (AMD EPYC), summing to 25 min.", "r²SCAN finite-difference Γ-point phonons with their ground state, 3 runs (30 atoms, 36 k-points, spin-polarised): 47 to 53 min each on 16 vCPUs (Intel Xeon), summing to 2.5 h.", "Together these used 47 vCPU-hours."]}}